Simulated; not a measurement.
{"material": "amorphous Nb₇₄Te₂₆ oxide", "family": "optical oxide films and glasses", "design": {"base": "Nb", "second": "Te", "second_percent": 26, "third": null, "third_percent": 0, "fourth": null, "fourth_percent": 0}, "nominal_atomic_percent": {"Nb": 21.96, "O": 70.33, "Te": 7.72}, "method": "One cell of this glass, which learned potentials quenched from the melt and DFT then relaxed. One cell's values scatter about the glass's. Springs kept the hot anions from pairing. So fast a quench leaves more disorder than a real glass has, and the composition may really crystallise or unmix. VASP then calculated the cells in r²SCAN+rVV10 at one k-point, without spin. A cell counts as relaxed if no force is over 0.15 eV/Å. A learned potential proposes how the ions follow a strain or a field, and directions in which it slides are pinned. That can leave one cell's modulus a fifth too high. The moduli are Voigt's averages, an upper bound. Neighbours are counted within 1.32 times the cation's usual distance to its three nearest anions, and their means are over the cations. The mean bond length averages each kind of bond's median. The formation energy is from the elements' crystals and molecules, whose runs had their own cutoff and k-meshes, with no correction. The electrons' responses are plain r²SCAN's. The spectrum is of independent electrons on a finer mesh, with the empty bands raised by HSE06's shift. Tauc's line is fitted where α is 30,000 to 200,000 per cm, and no gap is given where it ends well below the cells' lowest transitions. The index is at 633 nm, from ε∞ in a finite field, with that spectrum's dispersion.", "check_against_measurements": {"summary": "Against measurements on dense films and bulk glasses of oxides and oxynitrides, this method's mean error, and its root-mean-square error in a change, were: density 1% low and 5% (45 cases); Young's modulus 18% low and 21% (29 cases); index 1% high and 3% (34 cases); dielectric constant κ 3% low and 37% (76 cases); Tauc gap 13% low and 23% (31 cases, and 1 with no value). Over amorphous materials of all sorts, they were 1% high and 2% for 50 bond lengths, and 1% high and 13% for 53 coordination numbers. No formation energy or thermal conductivity was compared.", "properties": {"density": {"bar": "met", "least_change_taken_as_resolved": "12%"}, "Young's modulus": {"bar": "missed, with an error in a change of 21% (23% among films), against a bar of 11% and 64% for predicting no change", "least_change_taken_as_resolved": "26%"}, "refractive index": {"bar": "missed, with an error in a change of 4.1% among films, against a bar of 3.5% and 19% for predicting no change", "least_change_taken_as_resolved": "7%"}, "dielectric constant κ": {"bar": "missed, with an error in a change of 37% (45% among films), against a bar of 15% and 90% for predicting no change", "least_change_taken_as_resolved": "57%"}, "Tauc gap": {"bar": "missed, with an error in a change of 23%, against a bar of 9% and 39% for predicting no change", "least_change_taken_as_resolved": "26%"}, "mean bond length": {"bar": "missed, with an error in a change of 2.7% among films, against a bar of 2% and 22% for predicting no change", "least_change_taken_as_resolved": "4%"}, "mean coordination number": {"bar": "missed, with an error in a change of 13% (15% among films), against a bar of 10% and 69% for predicting no change", "least_change_taken_as_resolved": "17%"}}}, "atoms_in_the_cell": {"Nb": 22, "O": 71, "Te": 8}, "density_g_per_cm3": 4.385, "youngs_modulus_gpa": 53.421, "mean_coordination": 4.9, "mean_bond_length_angstrom": 1.935, "formation_energy_ev_per_atom": -2.43, "static_dielectric_constant": 26.289, "refractive_index": 2.108, "tauc_gap_ev": 4.02, "bulk_modulus_gpa": 37.912, "shear_modulus_gpa": 21.112, "electronic_dielectric_constant": 4.205, "hse06_gap_between_levels_at_gamma_ev": 3.979, "failures": [], "structure_from_the_learned_potential": {"cubic_cell_side_angstrom": 11.639, "positions_angstrom": {"Nb": [[7.465, 11.375, 8.67], [8.598, 3.617, 9.043], [8.666, 0.371, 0.384], [3.133, 9.109, 8.567], [4.598, 5.944, 1.823], [5.76, 9.724, 6.738], [6.33, 9.255, 1.275], [3.198, 2.316, 1.383], [11.533, 4.896, 8.768], [10.303, 3.157, 5.763], [10.835, 0.155, 7.546], [11.384, 8.515, 8.331], [10.111, 6.763, 4.928], [0.018, 9.861, 3.888], [3.297, 10.918, 0.046], [2.413, 0.002, 6.286], [1.983, 6.752, 4.03], [6.581, 7.55, 4.556], [0.168, 9.793, 0.232], [2.039, 3.086, 4.812], [4.162, 5.71, 6.209], [7.66, 6.127, 11.548]], "O": [[1.585, 8.79, 7.597], [5.838, 0.273, 9.692], [7.28, 6.666, 9.697], [0.228, 6.169, 4.282], [2.523, 1.918, 6.202], [0.27, 3.188, 4.467], [1.263, 11.606, 7.704], [8.471, 11.29, 10.223], [6.317, 5.455, 0.887], [9.146, 6.156, 1.185], [0.282, 6.711, 8.419], [0.216, 10.44, 2.229], [4.834, 8.551, 7.987], [9.44, 5.471, 8.419], [4.797, 7.688, 1.368], [4.931, 10.091, 0.17], [10.858, 9.93, 7.162], [1.041, 0.011, 11.392], [8.13, 4.405, 10.69], [2.725, 2.348, 3.315], [7.138, 9.595, 8.319], [2.198, 9.542, 0.559], [1.445, 8.49, 3.666], [1.636, 4.755, 9.648], [4.293, 3.763, 1.646], [10.914, 5.777, 10.75], [0.255, 9.221, 9.988], [10.219, 11.096, 4.532], [2.691, 6.118, 2.409], [0.067, 4.126, 7.128], [4.001, 1.433, 11.291], [7.606, 2.013, 9.127], [11.233, 1.436, 6.306], [11.381, 7.961, 0.849], [5.318, 6.203, 3.538], [5.797, 6.656, 6.12], [8.233, 6.711, 4.497], [1.621, 2.825, 0.724], [7.192, 1.433, 0.182], [10.267, 7.417, 6.578], [10.484, 3.405, 9.509], [10.207, 10.536, 0.238], [8.915, 0.183, 7.472], [9.089, 0.717, 2.311], [4.88, 2.515, 8.48], [2.657, 4.853, 4.958], [3.102, 10.533, 9.747], [6.211, 11.483, 6.934], [3.878, 0.106, 4.731], [10.432, 8.396, 3.92], [3.697, 10.474, 7.035], [9.203, 3.027, 7.212], [5.611, 10.67, 2.688], [3.21, 0.283, 1.693], [9.817, 4.843, 5.145], [3.645, 5.667, 7.836], [10.255, 1.621, 0.103], [7.001, 4.337, 7.963], [10.906, 0.624, 9.348], [2.921, 7.597, 9.748], [1.286, 10.798, 5.039], [7.678, 10.491, 1.067], [4.94, 3.884, 5.961], [4.964, 9.171, 4.915], [3.853, 5.5, 11.404], [7.225, 8.913, 5.783], [6.844, 8.403, 2.911], [9.11, 2.088, 4.627], [7.253, 7.979, 0.225], [9.571, 8.152, 9.062], [3.097, 7.215, 5.437]], "Te": [[2.271, 6.177, 10.813], [8.317, 7.048, 8.181], [0.198, 1.621, 10.74], [8.638, 0.354, 4.07], [6.094, 2.896, 7.077], [5.696, 2.03, 10.374], [4.023, 10.304, 3.574], [11.018, 6.105, 0.906]]}}, "structure_relaxed_by_dft": {"cubic_cell_side_angstrom": 11.673, "positions_angstrom": {"Nb": [[7.496, 11.411, 8.706], [8.615, 3.622, 9.059], [8.676, 0.329, 0.418], [3.157, 9.104, 8.605], [4.618, 5.956, 1.844], [5.77, 9.768, 6.777], [6.308, 9.262, 1.275], [3.219, 2.329, 1.392], [11.588, 4.908, 8.827], [10.375, 3.179, 5.803], [10.878, 0.14, 7.564], [11.431, 8.516, 8.316], [10.161, 6.793, 4.943], [0.023, 9.893, 3.879], [3.285, 10.96, 0.032], [2.426, 11.645, 6.308], [1.992, 6.764, 4.036], [6.611, 7.592, 4.584], [0.16, 9.815, 0.196], [2.131, 3.101, 4.854], [4.15, 5.794, 6.254], [7.648, 6.161, 11.546]], "O": [[1.603, 8.812, 7.622], [5.853, 0.294, 9.717], [7.313, 6.708, 9.685], [0.224, 6.189, 4.251], [2.563, 1.887, 6.23], [0.355, 3.185, 4.552], [1.27, 11.619, 7.725], [8.487, 11.327, 10.258], [6.343, 5.5, 0.922], [9.168, 6.281, 1.079], [0.304, 6.705, 8.415], [0.22, 10.444, 2.205], [4.863, 8.559, 8.013], [9.47, 5.481, 8.434], [4.797, 7.719, 1.388], [4.925, 10.145, 0.183], [10.92, 9.956, 7.155], [1.02, 0.0, 11.393], [8.095, 4.434, 10.687], [2.778, 2.364, 3.338], [7.145, 9.633, 8.345], [2.187, 9.569, 0.536], [1.429, 8.504, 3.691], [1.666, 4.774, 9.691], [4.3, 3.801, 1.648], [10.99, 5.793, 10.781], [0.215, 9.245, 9.988], [10.248, 11.134, 4.518], [2.693, 6.15, 2.401], [0.067, 4.102, 7.196], [4.014, 1.445, 11.304], [7.627, 2.018, 9.123], [11.258, 1.414, 6.322], [11.423, 7.979, 0.809], [5.313, 6.242, 3.56], [5.828, 6.67, 6.133], [8.276, 6.759, 4.54], [1.652, 2.841, 0.732], [7.201, 1.392, 0.18], [10.372, 7.461, 6.588], [10.484, 3.422, 9.554], [10.222, 10.552, 0.232], [8.955, 0.159, 7.509], [9.061, 0.698, 2.349], [4.894, 2.555, 8.539], [2.665, 4.906, 4.981], [3.12, 10.546, 9.762], [6.221, 11.53, 6.969], [3.901, 0.052, 4.751], [10.485, 8.417, 3.92], [3.72, 10.482, 7.071], [9.25, 3.028, 7.235], [5.582, 10.659, 2.713], [3.195, 0.292, 1.673], [9.879, 4.866, 5.199], [3.65, 5.783, 7.891], [10.279, 1.572, 0.113], [7.018, 4.343, 7.943], [10.941, 0.631, 9.375], [2.881, 7.62, 9.801], [1.296, 10.831, 5.041], [7.696, 10.473, 1.077], [4.841, 3.907, 6.06], [4.989, 9.18, 4.939], [3.917, 5.567, 11.413], [7.248, 8.966, 5.804], [6.848, 8.404, 2.912], [9.214, 2.117, 4.609], [7.172, 7.999, 0.167], [9.612, 8.143, 9.065], [3.082, 7.274, 5.471]], "Te": [[2.3, 6.185, 10.875], [8.358, 7.054, 8.184], [0.164, 1.607, 10.767], [8.678, 0.388, 4.128], [6.057, 2.925, 7.109], [5.706, 2.029, 10.423], [4.014, 10.274, 3.612], [11.037, 6.147, 0.898]]}}, "run_times": ["melt and quench on the learned potential PET-MAD-S 1.6 (with VASP's single points, to correct its pressure), 6 runs (98 to 101 atoms): 7,244 to 8,759 s each on 4 vCPUs (AMD EPYC).", "r²SCAN+rVV10 relaxation in VASP, 6 runs (98 to 101 atoms): 591 to 1,454 s each on 16 vCPUs (AMD EPYC, Intel Xeon).", "r²SCAN response to a field in VASP, 4 runs (98 to 101 atoms): 3,383 to 5,213 s each on 16 vCPUs (AMD EPYC).", "r²SCAN response to a field in VASP (again, by damped steps, as the Born charges had missed their sum rule), 2 runs (101 atoms): 5,573 to 8,773 s each on 16 vCPUs (AMD EPYC, Intel Xeon).", "r²SCAN+rVV10 force constants in VASP, 4 runs (98 to 101 atoms): 537 to 1,259 s each on 16 vCPUs (AMD EPYC, Intel Xeon).", "r²SCAN+rVV10 elastic constants in VASP, 6 runs (98 to 101 atoms): 1,009 to 1,679 s each on 16 vCPUs (AMD EPYC, Intel Xeon).", "HSE06 levels in VASP, 4 runs (98 to 101 atoms): 355 to 476 s each on 16 vCPUs (AMD EPYC).", "r²SCAN optical spectrum in VASP, 4 runs (98 to 101 atoms): 955 to 1,503 s each on 16 vCPUs (AMD EPYC, Intel Xeon)."]}